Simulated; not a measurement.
{"material": "amorphous Y₁O₁.₂₉N₀.₁₄ on monolayer WS₂", "family": "amorphous insulators on monolayer channels", "design": {"channel": "WS2", "host": "Y", "guest": "Y", "share": 0.4, "nitrogen": 0.1}, "what": "one periodic stack of partly crystallised Y₁O₁.₂₉N₀.₁₄ and monolayer WS₂, with two interfaces", "formula": "W12Y45H8N7O61S24", "method": "A stack is periodic, with one perfect trigonal prismatic sheet of 12 formula units between the two faces of a film of the insulator. The film was melted and quenched alone by the learned potential PET-MAD, with every mass set to 25 u, and four hydrogens on each face, which extra anions balance (two H₂O in an oxide). Restraints kept it within 21 Å, the anions apart, and each hydrogen on an anion near its face. That potential, with D3's dispersion, laid the sheet on the film and set the stack's height. Then r²SCAN+rVV10 relaxed its atoms for up to about eight steps at Γ, and r²SCAN at one other k-point lined up the sheet and the film's middle by the potentials at their atoms. The insulator's edges are medians over 6 cells of the glass alone, which PET-MAD quenched and r²SCAN relaxed. They are from PBE0 with 1/ε∞ of exact exchange, in one snapshot of PET-MAD's zero-point and 300 K vibrations. The sheet is cut from the 2H crystal, as r²SCAN+rVV10 relaxes that. Its edges are the free sheet's in HSE06, each moved as spin–orbit coupling moves r²SCAN's. The code is our DFT code, but for the crystal, the spin–orbit shifts and the glass's ε∞, which are VASP's.", "check_against_measurements": {"summary": "This method failed its check, against 20 barriers for holes by photoemission on MoS₂ and WS₂ of one or more layers. A change of insulator was 1.31 eV off (root mean square), where 0.5 was allowed and predicting no change gives 1.28. The values were 1.0 eV off, and the worst, one each of TiO₂ and ZnO, 2.5 eV. Three changes of channel on silica were 0.95 eV off, against 0.57. Six conduction edges by internal photoemission were from 0.4 eV too low to 1.4 eV too high. These figures are from before hydrogen was tethered to the anions in the melt. The channel's gap, which the barrier for electrons subtracts, is unchecked, as are the density, the permittivity and the bonds.", "properties": {}}, "caveats": ["The barriers rest on the dipoles of the film's faces, which the potential and the assumed amount of hydrogen set, and the standard errors leave that out. The potential feels no long-range field, and nothing keeps a film unpolarised. So a stack's barriers are for the film's middle, between faces whose own can differ by 2 eV. An insulator that is grown on a sheet may meet it quite differently, and its screening of the sheet's gap isn't included.", "A stack has a gap if r²SCAN gives it over 0.3 eV at its one k-point. The others are averaged in, and the mean is unsound if they are the majority.", "By our own rule, a cell is partly crystallised if its cations' strongest Bragg peak is over half a perfect crystal's. Glassy ones have 0.15 to 0.4 of it, and some lie between.", "The hybrid's gaps of these glasses can miss those of real films by about 2 eV either way. Silica's is 9.9 eV against a measured 8.9 (Afanas'ev and Stesmans, 2000).", "The quick quench leaves defects in some films, such as molecules of water, or silicon with under four anions."], "against_photoemission": "This very pair wasn't compared. In the check's Y₂O₃ on monolayer WS₂, the barrier for holes is 1.40 eV below one group's measured value. Nitrogen moves the valence edge, and this design may miss by another amount.", "this_stack": {"electron_barrier_ev": null, "hole_barrier_ev": null, "r2scan_gap_at_one_k_point_ev": 0.163}, "mean_of_all_stacks": {"electron_barrier_ev": null, "hole_barrier_ev": null, "percent_with_a_gap": 37.5}, "partly_crystallised": true, "strongest_bragg_peak_of_the_cations": 0.596, "closest_pair_across_without_hydrogen": {"atoms": "S–O", "angstrom": 2.71}, "hydrogens_on_no_anion": 0, "oxygens_with_two_or_more_hydrogens": 0, "quench_ps": 13.8, "structure_from_learned_potential": {"lattice_angstrom": [[10.97, 0.0, 0.0], [-5.485, 9.5, 0.0], [0.0, 0.0, 25.69]], "sites_fractional": [["W", 0.1519, 0.6627, 0.0483], ["S", 0.8194, 0.3296, 0.9888], ["S", 0.8204, 0.331, 0.1093], ["W", 0.3197, 0.9976, 0.0481], ["S", 0.9862, 0.6626, 0.9869], ["S", 0.9865, 0.6652, 0.1087], ["W", 0.1536, 0.1641, 0.0472], ["S", 0.8202, 0.8304, 0.9859], ["S", 0.8205, 0.8316, 0.1076], ["W", 0.3202, 0.498, 0.0478], ["S", 0.9877, 0.1655, 0.9862], ["S", 0.9854, 0.1616, 0.1078], ["W", 0.4862, 0.8308, 0.0472], ["S", 0.1526, 0.4966, 0.9872], ["S", 0.1535, 0.4967, 0.1091], ["W", 0.4869, 0.3322, 0.0483], ["S", 0.1551, 0.998, 0.9861], ["S", 0.1528, 0.998, 0.1081], ["W", 0.6539, 0.6652, 0.047], ["S", 0.3213, 0.3322, 0.9868], ["S", 0.3187, 0.3307, 0.1086], ["W", 0.8209, 0.9973, 0.0465], ["S", 0.4862, 0.6644, 0.9864], ["S", 0.4879, 0.6666, 0.1077], ["W", 0.6527, 0.1644, 0.0489], ["S", 0.3174, 0.8289, 0.988], ["S", 0.3204, 0.831, 0.1085], ["W", 0.8202, 0.4982, 0.0483], ["S", 0.487, 0.1658, 0.9883], ["S", 0.4862, 0.1648, 0.1092], ["W", 0.987, 0.8308, 0.047], ["S", 0.6537, 0.4972, 0.987], ["S", 0.654, 0.4996, 0.1084], ["W", 0.9871, 0.3299, 0.0484], ["S", 0.654, 0.9994, 0.9867], ["S", 0.6536, 0.9973, 0.1073], ["O", 0.4127, 0.3414, 0.5984], ["O", 0.5802, 0.4234, 0.7438], ["N", 0.8175, 0.3542, 0.5206], ["O", 0.255, 0.157, 0.5052], ["Y", 0.5421, 0.8372, 0.3943], ["Y", 0.9339, 0.3954, 0.6026], ["Y", 0.0939, 0.7026, 0.412], ["O", 0.7672, 0.8665, 0.3939], ["O", 0.4484, 0.8955, 0.6553], ["O", 0.3704, 0.0227, 0.3136], ["O", 0.8939, 0.6533, 0.4544], ["Y", 0.956, 0.0918, 0.6432], ["Y", 0.2717, 0.4289, 0.5873], ["O", 0.4788, 0.903, 0.4713], ["O", 0.0376, 0.2481, 0.7821], ["O", 0.5428, 0.2024, 0.444], ["Y", 0.9841, 0.7348, 0.5305], ["Y", 0.6086, 0.1207, 0.3267], ["Y", 0.4131, 0.7099, 0.8058], ["O", 0.524, 0.1374, 0.5564], ["O", 0.0957, 0.908, 0.8082], ["N", 0.6791, 0.7099, 0.6665], ["N", 0.7382, 0.3893, 0.6426], ["O", 0.2501, 0.4429, 0.504], ["O", 0.5181, 0.2451, 0.8529], ["Y", 0.9972, 0.3845, 0.834], ["O", 0.9779, 0.4672, 0.7593], ["O", 0.0946, 0.2686, 0.2111], ["O", 0.8813, 0.1415, 0.4728], ["Y", 0.4176, 0.3066, 0.6852], ["N", 0.1777, 0.9407, 0.4145], ["O", 0.3805, 0.3384, 0.3781], ["Y", 0.3446, 0.0151, 0.4723], ["O", 0.9011, 0.9767, 0.7282], ["O", 0.3375, 0.1532, 0.7603], ["Y", 0.6802, 0.7776, 0.5815], ["O", 0.1405, 0.4608, 0.3036], ["Y", 0.0214, 0.3851, 0.476], ["O", 0.334, 0.5804, 0.735], ["O", 0.0133, 0.0302, 0.3227], ["Y", 0.3736, 0.36, 0.4616], ["O", 0.4678, 0.9846, 0.8874], ["O", 0.6913, 0.3514, 0.3289], ["O", 0.4777, 0.6347, 0.4401], ["O", 0.0543, 0.0015, 0.5923], ["O", 0.1585, 0.5111, 0.6371], ["N", 0.4324, 0.673, 0.5827], ["Y", 0.9358, 0.4477, 0.3192], ["O", 0.6015, 0.8542, 0.7523], ["Y", 0.4682, 0.3869, 0.8155], ["Y", 0.8966, 0.108, 0.3868], ["O", 0.6782, 0.0736, 0.3979], ["Y", 0.7318, 0.7353, 0.7518], ["O", 0.2969, 0.7072, 0.381], ["Y", 0.1181, 0.4035, 0.715], ["N", 0.0381, 0.6883, 0.3246], ["Y", 0.5772, 0.7529, 0.2565], ["Y", 0.7281, 0.4173, 0.4252], ["O", 0.593, 0.465, 0.4835], ["O", 0.0049, 0.6302, 0.6004], ["Y", 0.2715, 0.4881, 0.3701], ["Y", 0.015, 0.08, 0.5166], ["Y", 0.6367, 0.3862, 0.5578], ["O", 0.7426, 0.0017, 0.6048], ["O", 0.9436, 0.4424, 0.403], ["O", 0.4054, 0.1221, 0.6554], ["Y", 0.754, 0.3776, 0.7297], ["Y", 0.3576, 0.6834, 0.5007], ["Y", 0.0872, 0.7156, 0.7722], ["O", 0.7267, 0.6948, 0.2831], ["O", 0.7642, 0.628, 0.5694], ["O", 0.6274, 0.1412, 0.7211], ["Y", 0.5613, 0.4698, 0.3149], ["O", 0.5313, 0.8854, 0.311], ["Y", 0.2795, 0.7907, 0.3043], ["Y", 0.11, 0.097, 0.7672], ["O", 0.7788, 0.1799, 0.8286], ["Y", 0.2434, 0.1054, 0.3493], ["Y", 0.9446, 0.1145, 0.2567], ["O", 0.1112, 0.2944, 0.4121], ["O", 0.0366, 0.2555, 0.574], ["O", 0.3361, 0.2812, 0.2766], ["N", 0.1885, 0.5988, 0.8406], ["O", 0.8986, 0.2439, 0.6781], ["O", 0.8471, 0.8585, 0.5124], ["Y", 0.314, 0.0303, 0.841], ["Y", 0.7775, 0.0826, 0.7544], ["Y", 0.2881, 0.0905, 0.5847], ["O", 0.704, 0.5794, 0.3803], ["O", 0.3364, 0.6955, 0.2298], ["Y", 0.6611, 0.2013, 0.8886], ["Y", 0.6174, 0.1076, 0.6307], ["Y", 0.6707, 0.1241, 0.4882], ["O", 0.4981, 0.5355, 0.2155], ["O", 0.8463, 0.1939, 0.3096], ["Y", 0.7111, 0.6924, 0.4532], ["O", 0.4334, 0.5753, 0.3104], ["Y", 0.8852, 0.7804, 0.3393], ["Y", 0.3865, 0.9865, 0.7206], ["Y", 0.2696, 0.4463, 0.2409], ["O", 0.1356, 0.6254, 0.4898], ["O", 0.1777, 0.7976, 0.6953], ["O", 0.2282, 0.8812, 0.5511], ["O", 0.1861, 0.2479, 0.6867], ["O", 0.8672, 0.6406, 0.7365], ["O", 0.3333, 0.8741, 0.7932], ["Y", 0.4856, 0.7252, 0.6774], ["Y", 0.8371, 0.6294, 0.6496], ["O", 0.2434, 0.2132, 0.8456], ["O", 0.7494, 0.953, 0.2175], ["Y", 0.2299, 0.7426, 0.6193], ["O", 0.5518, 0.6148, 0.8171], ["O", 0.8428, 0.4282, 0.8773], ["H", 0.7323, 0.9737, 0.1826], ["H", 0.3359, 0.2346, 0.2448], ["H", 0.5461, 0.5262, 0.1859], ["H", 0.3241, 0.7234, 0.1955], ["H", 0.4372, 0.9163, 0.9149], ["H", 0.1975, 0.6453, 0.8762], ["H", 0.1972, 0.223, 0.8758], ["H", 0.871, 0.5072, 0.9002]]}, "structure_after_r2scan": {"lattice_angstrom": [[10.97, 0.0, 0.0], [-5.485, 9.5, 0.0], [0.0, 0.0, 25.69]], "sites_fractional": [["W", 0.129, 0.6663, 0.0481], ["S", 0.7963, 0.3328, 0.9895], ["S", 0.7968, 0.3345, 0.1102], ["W", 0.2964, 0.0016, 0.0481], ["S", 0.9626, 0.6668, 0.9871], ["S", 0.9636, 0.6684, 0.1093], ["W", 0.13, 0.1684, 0.0484], ["S", 0.7972, 0.8347, 0.9863], ["S", 0.796, 0.8334, 0.1086], ["W", 0.2967, 0.5019, 0.0476], ["S", 0.9646, 0.1689, 0.9867], ["S", 0.9632, 0.1659, 0.1098], ["W", 0.4622, 0.8346, 0.0461], ["S", 0.1281, 0.499, 0.9872], ["S", 0.131, 0.501, 0.11], ["W", 0.4635, 0.3357, 0.0485], ["S", 0.1303, 0.0019, 0.9868], ["S", 0.1294, 0.0011, 0.1093], ["W", 0.6292, 0.6681, 0.0472], ["S", 0.2969, 0.3347, 0.9869], ["S", 0.2966, 0.3357, 0.1093], ["W", 0.7979, 0.0016, 0.0476], ["S", 0.4624, 0.6672, 0.9853], ["S", 0.4632, 0.6713, 0.1072], ["W", 0.6287, 0.1671, 0.0494], ["S", 0.2929, 0.8334, 0.9867], ["S", 0.2971, 0.8341, 0.1085], ["W", 0.7965, 0.5017, 0.0486], ["S", 0.4638, 0.1699, 0.9879], ["S", 0.4618, 0.168, 0.11], ["W", 0.9633, 0.8344, 0.0478], ["S", 0.63, 0.5005, 0.9868], ["S", 0.6304, 0.5031, 0.109], ["W", 0.9642, 0.3329, 0.0493], ["S", 0.6327, 0.0039, 0.9869], ["S", 0.6286, 0.9984, 0.1086], ["O", 0.4187, 0.3379, 0.5977], ["O", 0.5897, 0.4197, 0.7423], ["N", 0.8186, 0.3468, 0.5198], ["O", 0.2677, 0.1551, 0.5031], ["Y", 0.5446, 0.8193, 0.3963], ["Y", 0.9389, 0.3971, 0.6017], ["Y", 0.0986, 0.6898, 0.4125], ["O", 0.7732, 0.8519, 0.3931], ["O", 0.4557, 0.8958, 0.654], ["O", 0.3726, 0.0275, 0.3146], ["O", 0.9007, 0.6422, 0.4551], ["Y", 0.9592, 0.0957, 0.6409], ["Y", 0.2766, 0.4259, 0.59], ["O", 0.4797, 0.8917, 0.4719], ["O", 0.0384, 0.2497, 0.7808], ["O", 0.5552, 0.1813, 0.4315], ["Y", 0.9946, 0.7323, 0.5292], ["Y", 0.6032, 0.1191, 0.3418], ["Y", 0.4226, 0.7081, 0.8039], ["O", 0.5242, 0.1332, 0.5523], ["O", 0.0996, 0.9161, 0.8051], ["N", 0.6915, 0.7201, 0.6642], ["N", 0.7386, 0.387, 0.641], ["O", 0.2536, 0.438, 0.507], ["O", 0.5228, 0.2576, 0.853], ["Y", 0.009, 0.3909, 0.8336], ["O", 0.9938, 0.4819, 0.7607], ["O", 0.1056, 0.2684, 0.2039], ["O", 0.8885, 0.1365, 0.475], ["Y", 0.4293, 0.3032, 0.6836], ["N", 0.1885, 0.9297, 0.4142], ["O", 0.3827, 0.3323, 0.3774], ["Y", 0.3561, 0.0113, 0.4723], ["O", 0.9095, 0.9849, 0.7259], ["O", 0.346, 0.1503, 0.7583], ["Y", 0.6875, 0.7805, 0.5797], ["O", 0.122, 0.3984, 0.3012], ["Y", 0.0273, 0.3774, 0.4788], ["O", 0.3435, 0.5812, 0.7345], ["O", 0.02, 0.0293, 0.3239], ["Y", 0.3749, 0.3624, 0.4617], ["O", 0.4648, 0.0039, 0.8919], ["O", 0.7007, 0.3497, 0.3329], ["O", 0.4866, 0.6242, 0.4447], ["O", 0.0676, 0.0143, 0.5927], ["O", 0.1633, 0.5137, 0.6373], ["N", 0.4392, 0.6704, 0.5837], ["Y", 0.9349, 0.4323, 0.3201], ["O", 0.609, 0.8615, 0.7508], ["Y", 0.4772, 0.3983, 0.8118], ["Y", 0.8991, 0.0928, 0.3895], ["O", 0.6862, 0.0478, 0.4036], ["Y", 0.748, 0.751, 0.7492], ["O", 0.2952, 0.6858, 0.3811], ["Y", 0.1258, 0.4089, 0.7143], ["N", 0.0407, 0.6765, 0.325], ["Y", 0.5813, 0.757, 0.261], ["Y", 0.7394, 0.4116, 0.4264], ["O", 0.5967, 0.4473, 0.4804], ["O", 0.0088, 0.6304, 0.6009], ["Y", 0.2617, 0.466, 0.3673], ["Y", 0.0302, 0.0827, 0.5151], ["Y", 0.6399, 0.3826, 0.5563], ["O", 0.7475, 0.0058, 0.6022], ["O", 0.9572, 0.4322, 0.4036], ["O", 0.4139, 0.1174, 0.6542], ["Y", 0.7652, 0.3804, 0.7278], ["Y", 0.3605, 0.6756, 0.5021], ["Y", 0.0889, 0.7261, 0.7673], ["O", 0.7174, 0.6763, 0.2827], ["O", 0.7643, 0.6258, 0.5655], ["O", 0.6357, 0.145, 0.7198], ["Y", 0.5657, 0.4616, 0.3205], ["O", 0.5272, 0.8819, 0.3161], ["Y", 0.2861, 0.7981, 0.3078], ["Y", 0.1193, 0.1063, 0.7631], ["O", 0.7839, 0.1883, 0.8276], ["Y", 0.242, 0.0974, 0.3543], ["Y", 0.9668, 0.1426, 0.2633], ["O", 0.1248, 0.2772, 0.418], ["O", 0.0412, 0.2597, 0.5739], ["O", 0.3715, 0.3038, 0.2661], ["N", 0.2188, 0.5784, 0.8508], ["O", 0.9057, 0.2506, 0.6788], ["O", 0.8662, 0.8606, 0.5109], ["Y", 0.3178, 0.0391, 0.8371], ["Y", 0.7874, 0.0901, 0.7533], ["Y", 0.2966, 0.0908, 0.5835], ["O", 0.7149, 0.5762, 0.3818], ["O", 0.3309, 0.6911, 0.2358], ["Y", 0.6669, 0.2138, 0.8858], ["Y", 0.62, 0.1089, 0.6285], ["Y", 0.6785, 0.1123, 0.4883], ["O", 0.4993, 0.579, 0.2004], ["O", 0.8388, 0.185, 0.3168], ["Y", 0.7214, 0.684, 0.4554], ["O", 0.4313, 0.5652, 0.3096], ["Y", 0.8856, 0.7682, 0.3372], ["Y", 0.3996, 0.9858, 0.7208], ["Y", 0.2816, 0.4441, 0.2381], ["O", 0.138, 0.6191, 0.4926], ["O", 0.1881, 0.8052, 0.6941], ["O", 0.2324, 0.8791, 0.5507], ["O", 0.199, 0.2571, 0.6864], ["O", 0.8745, 0.6461, 0.7328], ["O", 0.3323, 0.869, 0.7947], ["Y", 0.4948, 0.7279, 0.6758], ["Y", 0.8359, 0.6277, 0.6465], ["O", 0.2513, 0.2223, 0.84], ["O", 0.77, 0.9632, 0.2265], ["Y", 0.2365, 0.7439, 0.6184], ["O", 0.572, 0.6258, 0.8133], ["O", 0.8564, 0.4356, 0.8788], ["H", 0.7594, 0.978, 0.1902], ["H", 0.3635, 0.2293, 0.2442], ["H", 0.5628, 0.5426, 0.1993], ["H", 0.3159, 0.7189, 0.2018], ["H", 0.4425, 0.9096, 0.8998], ["H", 0.2228, 0.633, 0.8839], ["H", 0.2039, 0.2431, 0.8671], ["H", 0.8815, 0.521, 0.8973]]}, "definitions": "The barrier for holes is the channel's valence edge less the insulator's, and that for electrons is the insulator's conduction edge less the channel's. By our own rule, the glass's valence edge passes over one filled level for every 20 anions, which in oxides usually puts it 0.2 to 0.7 eV under the highest, and with nitrogen can put it further. Its conduction edge passes over up to as many empty levels that are spread over fewer than ten atoms.", "notes_on_the_results": {"why_null": "Most of this design's stacks have no gap, so charge can cross their interfaces and pin the line-up. The mean barriers are left null, as are those of each stack with no gap."}, "run_times": ["r²SCAN and HSE06 on the channel in our DFT code, 2 runs (3 to 12 atoms): 22 to 28 s each on 16 vCPUs (AMD EPYC, Intel Xeon).", "melt, quench and vibrations of the glass with PET-MAD, 6 runs (102 atoms): 1,821 to 2,378 s each on 4 vCPUs (AMD EPYC).", "r²SCAN relaxation of the glass in our DFT code, 6 runs (102 atoms): 200 to 579 s each on 16 vCPUs (AMD EPYC, Intel Xeon).", "levels of the glass in our DFT code, once with HSE06 and twice with dielectric-dependent PBE0, 6 runs (102 atoms): 327 to 630 s each on 16 vCPUs (AMD EPYC, Intel Xeon).", "melt and quench of the film with PET-MAD, 16 runs (121 atoms): 1,274 to 2,051 s each on 4 vCPUs (AMD EPYC, Intel Xeon).", "relaxation of the sheet on the film with PET-MAD and D3, 16 runs (157 atoms): 256 to 675 s each on 4 vCPUs (AMD EPYC, Intel Xeon).", "r²SCAN+rVV10 relaxation of the stack in our DFT code, 16 runs (157 atoms): 77 to 221 s each on 16 vCPUs (AMD EPYC, Intel Xeon)."]}